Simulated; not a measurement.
{"formula": "CsPO2N2H4", "space_group": "P4_32_12", "property": "electric field gradients and quadrupole couplings", "method": {"name": "r²SCAN", "program": "dft", "known_error": "In our tests on 74 crystals, 83 quadrupole couplings of various elements lay typically 10% from the measured ones, and within 25% four times in five, though small ones can be far off."}, "notes": ["The gradients are for atoms at rest. Vzz is the tensor's principal value of largest size. A coupling is the size of eQVzz/h, for the isotope's tabulated quadrupole moment Q (Stone, IAEA, INDC(NDS)-0833, 2021). A site's number counts its element's sites in the structure's order.", "Our tests had no ²H, and no ¹⁴N in a molecule. Where water or a CH₃, NH₃ or NH₄ group turns, a measured coupling is an average, and can be far smaller.", "The remaining notes are on the crystal's structure and ground state.", "The gap in r²SCAN is typically 20 to 30% too narrow, by our tests."], "structure": {"cell": {"a": 5.603, "c": 15.452}, "sites": [["Cs", "4a", 0.1421, 0.1421, 0], ["P", "4a", 0.6015, 0.6015, 0], ["O", "8b", 0.1354, 0.1458, 0.7931], ["N", "8b", 0.1344, 0.691, 0.1717], ["H", "8b", 0.0173, 0.3726, 0.441], ["H", "8b", 0.2139, 0.2177, 0.6136]], "relaxed_in": "r²SCAN", "starting_structure": "a calculated one from the Materials Project"}, "values": {"sites": {"Cs": {"Vzz_1e21_V_per_m2": -2.32, "asymmetry": 0.36, "isotope": "133Cs", "quadrupole_coupling_size_MHz": 0.193, "highest_NQR_line_MHz": 0.041}, "P": {"Vzz_1e21_V_per_m2": -3.87, "asymmetry": 0.8}, "O": {"Vzz_1e21_V_per_m2": 7.56, "asymmetry": 0.19, "isotope": "17O", "quadrupole_coupling_size_MHz": 4.68, "highest_NQR_line_MHz": 1.39}, "N": {"Vzz_1e21_V_per_m2": -7.49, "asymmetry": 0.12, "Vzz_axis": "at 74° to the line to its nearest atom, an H", "isotope": "14N", "quadrupole_coupling_size_MHz": 3.7, "highest_NQR_line_MHz": 2.89}, "H1": {"Vzz_1e21_V_per_m2": 3.41, "asymmetry": 0.13, "isotope": "2H", "quadrupole_coupling_size_MHz": 0.236, "highest_NQR_line_MHz": 0.185}, "H2": {"Vzz_1e21_V_per_m2": 3.3, "asymmetry": 0.14, "isotope": "2H", "quadrupole_coupling_size_MHz": 0.228, "highest_NQR_line_MHz": 0.179}}}, "ground_state": {"method": "r²SCAN", "program": "dft", "energy_above_hull_meV_per_atom": 0, "magnetic_order": "none"}, "notes_on_the_results": {"notes": ["Among the atoms of N, Vzz lies along 8 different directions.", "By Löwdin's projections, N's p orbital along the axis of Vzz holds 1.75 electrons, and the two across it 1.34 each on average. These counts move charge from anions to cations, so they compare only between sites with like neighbours, and to about 0.03 electron. In our tests such counts followed large changes of a gradient, but not always those of about 10%."]}, "run_times": {"this_property": ["r²SCAN single point with electric field gradients (40 atoms, 100 k-points): 13 s on 16 vCPUs (AMD EPYC).", "r²SCAN single point (40 atoms, 100 k-points): 27 s on 16 vCPUs (AMD EPYC).", "Together these used 11 vCPU-minutes."]}}